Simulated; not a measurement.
{"what": "The passage of one Na atom through monolayer 1H-MoS₂ with one Mo vacancy.", "series": ["Metals through monolayer 1H-MoS₂ with one Mo vacancy (the metal changes)", "Na through openings in monolayer 1H-MoS₂ (the opening changes)", "Na through sheets with one metal vacancy (the sheet changes)"], "method": "Plane-wave PAW DFT in our DFT code, with a smooth cutoff about 450 eV, Gaussian smearing of 0.01 eV, a dipole correction and a search for lower electronic states at each minimum and top. Structures, and every value that names no other method, are from r²SCAN+rVV10 on Γ alone, at its own lattice constant. The values of HSE06+rVV10, rev-vdW-DF2, RPBE are single points at those structures, and not their own minima or saddles. HSE06's rVV10 has our DFT code's own fitted damping. RPBE has no dispersion. Each value under energies includes the change that r²SCAN+rVV10 gave on a Γ-centred 3×3 k-mesh. The periodic cell is neutral, with one guest, and the sheet free-standing, with no substrate, metal film or field. Energies are static, with no zero-point or thermal terms, and with collinear spin and no spin–orbit coupling.", "search": "The learned potential PET-MAD-S 1.6 proposed the structures: it dropped the atom on up to ten spots of each face (or of one, where they're alike) and put it at 16 random places in the sheet, all within 2.4 Å of the defect's middle, and relaxed 2 ways through, of which 1 had its minima relaxed in DFT. The minima and tops given here were then relaxed in r²SCAN+rVV10, with every atom free and the cell fixed, the tops by a climbing elastic band. The atom was also dropped into the widest channel in r²SCAN+rVV10 itself. The path is the lowest over all those hops, which may be joined through copies by symmetry. Hops that looked far lower than the highest weren't climbed. No path was tried on which the atom stays behind in place of one of the sheet's, so a lower route may exist. The landings and the path were chosen on the coarser k-mesh. In choosing the deepest minimum, one more within 0.15 eV of the lowest was also compared on the finer one.", "lab_check": "The barriers are unchecked, as we found no measured one for a metal's passage through a known opening. Against related measurements, mostly on supported sheets or bulk crystals, r²SCAN+rVV10 missed two of our marks. Taking a top under the free atom's energy plus 0.3 eV as passable, it gave 4 of 5 reported outcomes (3 of them inferred with DFT's help), but not the only one that was blocked, Au at bilayer silica. For K on graphene it gave a binding 46% (0.46 eV) stronger, and a height just over 7% lower, than those on graphite, against marks of 25% and 7%. It met our marks on 6 bond lengths in graphene's holes (1.2% off on average; 4 are EXAFS fits of N-doped carbon powders) and on adatoms' sites and magnetism (5 of 6 right, but not Co's site).", "known_errors": "The search can miss a lower path or minimum. A second one, with other random starts and twice the effort, moved 5 of 58 random cases' barriers by over 0.1 eV: one down by 0.4 eV (53%), and four up by 8 to 14%. Another learned potential led DFT to a barrier over 0.1 eV lower in 2 of 27 (by 4 to 5%), and to such a deeper minimum in 1 of 28 (by 7% of its binding). Cells about twice as large moved 10 barriers by 0.05 eV on average (1.5% of their mean, but 45% of the smallest), and their binding energies by up to 7%, though the cases that depend most on the k-mesh weren't among them. In 4 cases VASP, on the same structures, differed by up to 0.02 eV in the barrier (at most 8%) and up to 0.13 eV in the binding energy (29% of that one).", "definitions": "A minimum counts if the guest has pulled none of the sheet's atoms from its place and lies within 3.2 Å of the defect's axis, or else only where no other was found. A landing is the lowest such one that an atom dropped from that side relaxed into, which can lie within the sheet, or at which the proposed paths stopped at over 2.1 Å from the middle on that side, if the way from there has the same top. A barrier is the path's top over that landing, so it leaves out the energy to get away again afterwards. The binding energy is the free atom's and the empty sheet's, less that of the deepest minimum that counts, which needn't lie on the path. A height is over the sheet's middle plane, as that lies about the atom. The solid metal is bcc Na.", "empty_sheet": {"cell": "Mo26S54", "unstrained_lattice_constant_A": 3.172, "faces_are_alike": true, "widest_straight_channel_radius_to_the_nuclei_A": 1.92, "cell_moment_muB": {"r²SCAN+rVV10": 0.0, "HSE06+rVV10": 0.0, "rev-vdW-DF2": 0.0, "RPBE": 0.0}, "highest_filled_and_lowest_empty_level_from_the_upper_vacuum_eV": {"r²SCAN+rVV10": [-5.96, -5.46], "HSE06+rVV10": [-6.27, -5.38]}, "about": "This is the lowest form that was found from starts near the plain cut. One whose atoms have hopped to other sites could be lower.", "largest_move_as_the_opening_relaxed_A": 0.09}, "free_atom_moment_muB": {"r²SCAN+rVV10": 1.0, "HSE06+rVV10": 1.0, "rev-vdW-DF2": 1.0, "RPBE": 1.0}, "outcome": "In r²SCAN+rVV10 the opening holds the atom 1.7 eV more tightly than the perfect sheet does, so getting away costs more than passing.", "energies": {"barrier_from_above_eV": {"r²SCAN+rVV10": 1.03, "HSE06+rVV10": 0.8, "rev-vdW-DF2": 1.02, "RPBE": 1.07}, "binding_energy_eV": {"r²SCAN+rVV10": 3.24, "HSE06+rVV10": 3.34, "rev-vdW-DF2": 2.84, "RPBE": 2.57}, "top_over_the_free_atom_eV": {"r²SCAN+rVV10": -2.2, "HSE06+rVV10": -2.54, "rev-vdW-DF2": -1.82, "RPBE": -1.5}, "deepest_minimum_over_the_solid_metal_eV": {"r²SCAN+rVV10": -2.1}, "top_over_the_solid_metal_eV": {"r²SCAN+rVV10": -1.07}, "deepest_minimum_over_an_adatom_on_the_perfect_sheet_eV": {"r²SCAN+rVV10": -1.74, "HSE06+rVV10": -1.88, "rev-vdW-DF2": -1.65, "RPBE": -1.7}, "top_over_an_adatom_on_the_perfect_sheet_eV": {"r²SCAN+rVV10": -0.71, "HSE06+rVV10": -1.08, "rev-vdW-DF2": -0.64, "RPBE": -0.63}}, "agreement": {"barrier_from_above": "The 4 functionals span 0.27 eV (26% of r²SCAN+rVV10's value), and agree on the sign.", "binding_energy": "The 4 functionals span 0.77 eV (24% of r²SCAN+rVV10's value), and agree on the sign.", "top_over_the_free_atom": "The 4 functionals span 1.04 eV (47% of r²SCAN+rVV10's value), and agree on the sign."}, "rates": {"about": "log₁₀ of the passages a second of an atom at the upper landing, by Arrhenius's law with an assumed, and not calculated, attempt frequency of 10¹³ per second. It leaves out getting away on the far side, and the atom's leaving by easier ways.", "at_100_C": {"r²SCAN+rVV10": -0.9, "HSE06+rVV10": 2.2, "rev-vdW-DF2": -0.8, "RPBE": -1.5, "spread_in_decades": 3.6}, "at_400_C": {"r²SCAN+rVV10": 5.3, "HSE06+rVV10": 7.0, "rev-vdW-DF2": 5.4, "RPBE": 5.0, "spread_in_decades": 2.0}}, "landing_from_above": {"height_A": 3.4, "nearest_neighbours_A": {"S": [2.69, 2.7, 2.71]}, "guest_hirshfeld_moment_muB": 0.0, "guest_bader_charge_e": 0.9, "largest_move_of_a_sheet_atom_A": 0.15, "cell_moment_muB": {"r²SCAN+rVV10": 1.0, "HSE06+rVV10": 1.0, "rev-vdW-DF2": 1.0, "RPBE": 1.0}, "highest_filled_and_lowest_empty_level_from_the_upper_vacuum_eV": {"r²SCAN+rVV10": [-5.03, -4.72], "HSE06+rVV10": [-5.32, -4.62]}}, "top_of_the_path": {"height_A": 1.68, "nearest_neighbours_A": {"S": [2.41, 2.41, 2.42]}, "guest_hirshfeld_moment_muB": 0.0, "guest_bader_charge_e": 0.83, "largest_move_of_a_sheet_atom_A": 0.61, "cell_moment_muB": {"r²SCAN+rVV10": 1.0, "HSE06+rVV10": 1.0, "rev-vdW-DF2": 1.0, "RPBE": 1.0}, "highest_filled_and_lowest_empty_level_from_the_upper_vacuum_eV": {"r²SCAN+rVV10": [-5.68, -5.33], "HSE06+rVV10": [-5.96, -5.21]}, "energy_of_bending_the_sheet_alone_eV": 1.21}, "path": {"about": "From above to below, in r²SCAN+rVV10, without the finer mesh. Energies count from the landing from above, and the images' include the smearing's entropy.", "steps": [{"minimum_eV": 0.0, "height_A": 3.4, "nearest_neighbours_A": {"S": [2.69, 2.7, 2.71]}}, {"hop": "climbed", "top_eV": 1.04, "images_height_A": [3.4, 2.71, 1.68, 0.99, 0.5, 0.21, -0.0], "images_eV": [0.0, 0.41, 1.04, 0.74, 0.38, 0.2, 0.14], "images_cell_moment_muB": [1.0, 1.0, 1.0, 1.0, 1.0, 1.0, 1.0]}, {"minimum_eV": 0.14, "height_A": -0.0, "nearest_neighbours_A": {"S": [2.6, 2.6, 2.6, 2.6, 2.62, 2.62], "Mo": [3.24, 3.24, 3.25, 3.25, 3.26, 3.26]}}, {"hop": "a copy of another by symmetry", "top_eV": 1.04, "images_height_A": [0.0, -0.21, -0.5, -0.99, -1.68, -2.71, -3.4], "images_eV": [0.14, 0.2, 0.38, 0.74, 1.04, 0.41, 0.0], "images_cell_moment_muB": [1.0, 1.0, 1.0, 1.0, 1.0, 1.0, 1.0]}, {"minimum_eV": 0.0, "height_A": -3.4, "nearest_neighbours_A": {"S": [2.69, 2.7, 2.71]}}], "crosses_this_far_from_the_axis_A": 0.0}, "structures": {"about": "Cartesian positions in Å, from r²SCAN+rVV10, of the guest and of 24 of the sheet's atoms about its way.", "cell": [[14.276, 8.242, 0.0], [-14.276, 8.242, 0.0], [0.0, 0.0, 17.0]], "empty": ["Mo 3.17 -0.05 0.00", "S -3.13 1.81 1.54", "S -3.13 1.81 -1.54", "S 1.66 -0.96 1.57", "S 1.66 -0.96 -1.57", "Mo -1.54 2.77 0.00", "S 0.00 1.92 1.57", "S 0.00 1.92 -1.57", "S -1.59 4.62 1.55", "S -1.59 4.62 -1.55", "Mo 1.54 2.77 0.00", "S 3.13 1.81 1.55", "S 3.13 1.81 -1.55", "S 1.59 4.61 1.55", "S 1.59 4.61 -1.55", "Mo -1.63 -2.72 0.00", "S 0.00 -3.61 1.55", "S 0.00 -3.61 -1.55", "Mo 1.63 -2.72 0.00", "S -4.79 -0.93 1.55", "S -4.79 -0.93 -1.55", "Mo -3.17 -0.05 0.00", "S -1.66 -0.96 1.57", "S -1.66 -0.96 -1.57"], "landing_from_above": ["Na 0.04 -0.02 3.43", "Mo 3.21 -0.06 -0.02", "S -3.17 1.83 1.59", "S -3.14 1.81 -1.51", "S 1.72 -0.99 1.55", "S 1.72 -0.99 -1.59", "Mo -1.58 2.78 0.06", "S 0.00 2.00 1.65", "S 0.00 1.84 -1.45", "S -1.60 4.65 1.57", "S -1.59 4.59 -1.53", "Mo 1.53 2.79 0.02", "S 3.13 1.79 1.53", "S 3.12 1.80 -1.54", "S 1.59 4.64 1.56", "S 1.58 4.61 -1.55", "Mo -1.66 -2.72 0.01", "S 0.01 -3.60 1.53", "S 0.00 -3.60 -1.55", "Mo 1.66 -2.75 -0.03", "S -4.82 -0.94 1.57", "S -4.77 -0.92 -1.54", "Mo -3.20 -0.02 0.05", "S -1.73 -1.00 1.64", "S -1.60 -0.93 -1.46"], "top_of_the_path": ["Na -0.03 0.02 1.88", "Mo 3.27 -0.08 0.05", "S -3.21 1.85 1.67", "S -3.09 1.78 -1.42", "S 2.06 -1.19 1.77", "S 1.69 -0.97 -1.43", "Mo -1.59 2.85 0.17", "S 0.01 2.42 1.90", "S 0.01 1.78 -1.20", "S -1.63 4.77 1.58", "S -1.58 4.56 -1.52", "Mo 1.55 2.87 0.11", "S 3.17 1.80 1.58", "S 3.08 1.79 -1.48", "S 1.63 4.76 1.56", "S 1.57 4.59 -1.55", "Mo -1.71 -2.77 0.11", "S 0.02 -3.65 1.58", "S -0.01 -3.56 -1.48", "Mo 1.70 -2.79 0.05", "S -4.94 -0.97 1.58", "S -4.74 -0.91 -1.52", "Mo -3.26 -0.04 0.17", "S -2.10 -1.22 1.90", "S -1.54 -0.89 -1.20"]}, "run_times": ["relaxation with r²SCAN+rVV10 in our DFT code (3 atoms): 6 s on 8 vCPUs (AMD EPYC).", "starting structures, relaxed by the learned potential PET-MAD-S 1.6 (80 atoms): 63 s on 4 vCPUs (AMD EPYC).", "r²SCAN+rVV10 relaxations in our DFT code, with searches for lower electronic states, 27 runs (80 to 81 atoms): 99 to 829 s each on 16 vCPUs (AMD EPYC).", "a search for resting places and paths, by the learned potential PET-MAD-S 1.6 (81 atoms): 520 s on 8 vCPUs (AMD EPYC).", "r²SCAN+rVV10 climbing elastic band in our DFT code, with a search for lower electronic states at its top (81 atoms): 710 s on 16 vCPUs (AMD EPYC).", "single points in our DFT code, with searches for lower electronic states, by r²SCAN+rVV10, rev-vdW-DF2, RPBE, 5 runs (1 to 81 atoms): 30 to 881 s each on 16 vCPUs (AMD EPYC).", "HSE06+rVV10 single point in our DFT code, started from r²SCAN+rVV10's, with searches for lower electronic states, 4 runs (1 to 81 atoms): 17 to 51 s each on one H200.", "single points in our DFT code, with searches for lower electronic states, by r²SCAN+rVV10 (80 atoms): 150 s on 16 vCPUs (AMD EPYC).", "r²SCAN+rVV10 relaxation of the solid metal in our DFT code (1 atoms): 9 s on 8 vCPUs (AMD EPYC)."]}